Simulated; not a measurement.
{"formula": "ScCr2Al4", "space_group": "I4/mmm", "property": "magnetocrystalline anisotropy and orbital moments", "method": {"name": "r²SCAN with spin–orbit coupling, in the projected form, by second variation, summed by tetrahedra", "program": "dft", "known_error": "On 20 ferromagnetic metals in our tests, given their measured structures and orders, it had the measured easy direction for 16 and the anisotropy constant within a factor of two for 10, but another order can reverse its sign. r²SCAN has no unique form for spins that can tilt. On 60 random magnets with small cells, in the DFT code but with smearing, older PAW data and coarser k-meshes, the spin–orbit part in its multicollinear form, which we trust less, differed from the projected form's by a median of 21%, and had the other sign for 6. In the projected form, second variation came within 10% of self-consistent runs for 56 of the 58 of those that had both."}, "notes": ["The anisotropy is for 0 K, and includes the dipolar energy. We haven't tested the orbital moments against measurements.", "The remaining notes are on the crystal's structure and ground state.", "r²SCAN puts the magnetic metals Cr, Fe and Co too low in energy beside many of their compounds, so one that has been made can seem unstable, most of all where that element is among its competing phases.", "r²SCAN can give a metal moments that are too large, or that the real one lacks, and can choose the wrong order."], "values": {"anisotropy_constant_MJ_per_m3": -0.34, "anisotropy_energy_meV_per_magnetic_atom": -0.12, "easy_plane_at_right_angles_to": "c", "direction_is_clear_of_the_k_point_error": true, "orbital_moments_μB": {"spins along c": {"Cr": -0.006}, "spins along a": {"Cr": -0.009}}}, "structure": {"cell": {"a": 6.64, "c": 5.097}, "sites": [["Sc", "2a", 0, 0, 0], ["Cr", "4d", 0, 0.5, 0.25], ["Al", "8h", 0.3038, 0.3038, 0]], "relaxed_in": "r²SCAN", "starting_structure": "a calculated one from the Alexandria database"}, "ground_state": {"method": "r²SCAN", "program": "dft", "energy_above_hull_meV_per_atom": 65, "magnetic_order": "ferrimagnetic"}, "notes_on_the_results": {"notes": ["In the calculated order, spins are opposed in all of the Cr–Cr pairs at 2.55 Å. The real crystal's pattern can be another.", "Spin–orbit coupling is added to the collinear state by second variation. In r²SCAN the spin moments within atomic spheres are Sc −0.05, Cr ±2.84 μB.", "The spins lie in the plane at right angles to c. Along c they cost 0.121 meV per magnetic atom more, so K = −0.344 MJ/m³, to within about 0.008 from the k-points and how they are summed.", "In meV per magnetic atom, the energy along a less that along c is made of −0.033 from spin–orbit coupling in second variation with smearing, −0.006 from removing the smearing and −0.083 from the dipolar fields between the atoms (without a sample's shape). Half the change in each element's spin–orbit energy is Sc −0.002, Cr −0.026, Al −0.004. That splits what two elements cause together equally between them, and would add up to the first part if second order were exact.", "Orbital moments are means over a site's atoms, projected on orthogonalised (Löwdin) atomic orbitals, in second variation, and positive where parallel to the atom's spin.", "The dipolar part is summed over the spin density of the run without spin–orbit coupling. It leaves out each atom's field on itself, taking an atom to be all the points that lie nearest to it. With touching spheres as the atoms, it would be −0.087 meV per magnetic atom, in place of −0.083.", "In its projected form, r²SCAN sees the spin density only along the direction that is being tested, so a tilt of the spins away from that direction has no exchange field.", "The finest k-mesh has 2,000 points. The directions' energies are summed on it by tetrahedra, which have no smearing but converge more slowly with the k-mesh. The density, the spin and orbital moments and the elements' shares have a Gaussian smearing of 0.1 eV. The PAW data and the cutoff, of 528 eV, are the defaults of the DFT code."]}, "run_times": {"this_property": ["r²SCAN single point (14 atoms, 250 k-points, spin-polarised): 3.4 min on 4 vCPUs (Intel Xeon).", "NumPy and SciPy, dipolar sum over the spin density: 20 s on 4 vCPUs (Intel Xeon).", "r²SCAN single point with force-theorem magnetic anisotropy, continued from the converged state (14 atoms, 250 k-points, 2,000-point k-mesh for the non-self-consistent bands, spin-polarised): 9.1 min on 4 vCPUs (Intel Xeon).", "Together these used 51 vCPU-minutes."]}}